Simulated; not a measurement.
{"formula": "TiO2", "space_group": "I4_1/amd", "property": "point defect", "of": {"defect": "O vacancy"}, "method": {"name": "HSE06 supercell at one k-point, with the atoms relaxed from where r²SCAN left them after a search in PBEsol, and corrected for its size, with r²SCAN's changes of energy in a larger supercell of 144 atoms", "program": "VASP 6.6.1, with our DFT code for the band gap and the permittivities, and pydefect 0.10.1 for the correction", "known_error": "Seven anion vacancies' levels were 0.5 eV from measured ones on average; those tests had no larger supercell and no relaxation in the hybrid."}, "notes": ["Charges from +2 to 0 were calculated, in a supercell of 72 atoms whose images lie 9.6 Å apart. There, at one mean-value k-point, away from Γ, VASP relaxed six defect structures with PBEsol, and then, with r²SCAN, the best at each charge that the defect held. A relaxation stops, often at its first step in the second functional, once it is predicted to gain under 4 meV more in the first or 8 meV in the second, and that gain is counted. One that runs out of steps may have up to 50 meV left. The size correction (after Kumagai and Oba) uses a static permittivity of 27 to 57 by axis.", "A shallow level's depth isn't the hybrid's own, since the model takes its mass and permittivity from the study in r²SCAN. In such a compound of Ti, HSE06's gap may be too wide as well as too narrow, and the levels' depths err with it.", "The remaining notes are on the crystal's structure and ground state.", "The gap in r²SCAN is typically 20 to 30% too narrow, by our tests."], "caution": "Some of these results are doubtful; see the notes after them.", "structure": {"origin_choice": 2, "cell": {"a": 3.778, "c": 9.583}, "sites": [["Ti", "4a", 0, 0.75, 0.125], ["O", "8e", 0, 0.25, 0.0823]], "relaxed_in": "r²SCAN", "starting_structure": "a measured one from the Crystallography Open Database"}, "values": {"host_band_gap_eV": 3.67, "stable_charges": [2, 1, 0], "further_charges_may_be_stable": true, "transition_levels": [{"charges": "+2/+1", "above_valence_band_eV": 3.65, "below_conduction_band_eV": 0.02, "kind": "shallow donor"}, {"charges": "+1/0", "above_valence_band_eV": 3.67, "below_conduction_band_eV": 0.0, "kind": "shallow donor"}]}, "ground_state": {"method": "r²SCAN", "program": "our DFT code", "energy_above_hull_meV_per_atom": 0, "magnetic_order": "none"}, "notes_on_the_results": {"notes": ["VASP then relaxed the perfect cell and two of the defect's structures in HSE06, on the same lattice. The perfect cell's atoms moved by up to 0.01 Å, which gained 0.03 eV, and the defect's structures were given the same moves beforehand. The valence-band top is the perfect cell's highest level, moved by r²SCAN's step from its k-point to the true top. The gap of 3.67 eV is HSE06's by our DFT code on r²SCAN's structure, plus the 0.03 eV by which relaxing widened it at the cell's k-point.", "With r²SCAN, VASP also relaxed the states that are stable or nearly so in a larger supercell, of 144 atoms whose images lie 12.2 Å apart, and corrected them likewise. That changed their energies by +0.14 eV at +2 and −0.04 eV at 0. HSE06 wasn't run in that cell, and its energies at those charges are given the same changes.", "As the Fermi level rises through the gap, the defect's charge goes from +2 to +1, then 0. (+2/+1) is shallow: no deeper state of its electron was found, and a hydrogen-like model with a calculated band mass of 0.63 free-electron masses binds it by roughly 0.017 eV. (+1/0) is shallow: no deeper state of its electron was found, and a hydrogen-like model with a calculated band mass of 0.63 free-electron masses binds it by under 0.01 eV. No negative state was found to be stable in the gap.", "Counting from the valence-band top, the study from r²SCAN's energies, in HSE06's gap of 3.64 eV on r²SCAN's structure, has (+2/0) at 3.58 eV.", "At a charge of +2, its 3 nearest Ti (at first 1.94 to 1.98 Å away) move about 0.25 Å outwards.", "The defect's own relaxation in HSE06 gained 0.03 eV at +2 and 0.04 eV at 0.", "No run was made at a negative charge, since the search stops where PBEsol shows no level of the defect's own for more electrons, so such a state isn't ruled out."]}, "run_times": {"this_property": ["Our DFT code, r²SCAN single point (6 atoms, 147 k-points): 3 s on 4 vCPUs (AMD EPYC).", "Our DFT code, HSE06 single point with band energies (6 atoms, 147 k-points, bands at 5 k-points): 23 s on 16 vCPUs (AMD EPYC).", "Our DFT code, r²SCAN single point with band energies (6 atoms, 243 k-points, bands at 4 k-points): 7 s on 4 vCPUs (AMD EPYC).", "Our DFT code, r²SCAN DFPT Γ-point phonons, permittivity and Born charges with their ground state (6 atoms, 200 k-points, further k-points of its own for the field's response): 23 s on 4 vCPUs (Intel Xeon).", "pydefect, finite-size charge corrections, 8 runs: 2 to 3 s each on 4 vCPUs (AMD EPYC), summing to 18 s.", "Its runs, timed or not, include those on the perfect crystal, and the semilocal search for the defect's structures."]}}